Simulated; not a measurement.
{"formula": "Zr4SiTe5", "space_group": "C2/m", "property": "Bader charges", "method": {"name": "r²SCAN+rVV10, with Bader's analysis of the density", "program": "our DFT code", "known_error": "In our tests on over 100 crystals, our DFT code's and VASP's mean charges of an element differed by 0.01 e in the median, and by about 0.3 e at most, in perchlorates, where our DFT code's match a calculation with all the electrons."}, "notes": ["Sites are numbered by element in the order of the structure's list, and are given only where an element's atoms differ by 0.05 e or more.", "A Bader charge is not an oxidation state: in a salt it's usually smaller, and in an alloy it also counts how the atoms share the space.", "Our own script averages the atoms' charges, and gives any maximum of the density on a bond between two like atoms of a non-metal or metalloid to those atoms.", "Electrons between the atoms, as in an electride, count as an atom's unless the density has a maximum there.", "The values leave out spin–orbit coupling."], "structure": {"cell": {"a": 17.491, "b": 3.915, "c": 8.102, "beta": 102.05}, "sites": [["Zr", "4i", 0.1549, 0, 0.0728], ["Zr", "4i", 0.5001, 0, 0.2263], ["Si", "2a", 0, 0, 0], ["Te", "2c", 0, 0, 0.5], ["Te", "4i", 0.3296, 0, 0.1864], ["Te", "4i", 0.3331, 0, 0.6622]], "relaxed_in": "r²SCAN+rVV10", "starting_structure": "a calculated one from the Alexandria database"}, "values": {"mean_charges_e": {"Zr": 1.64, "Si": -1.86, "Te": -0.94}, "charges_of_unlike_sites_e": {"Zr1": 1.66, "Zr2": 1.61, "Te1": -0.97, "Te2": -0.99, "Te3": -0.87}, "mean_basin_volumes_Å3": {"Zr": 15.2, "Si": 26.4, "Te": 36.8}}, "ground_state": {"method": "r²SCAN+rVV10", "program": "our DFT code", "energy_above_hull_meV_per_atom": 50, "magnetic_order": "none"}, "run_times": {"this_property": ["Our DFT code, r²SCAN+rVV10 single point with Bader charges (10 atoms, 405 k-points): 19 s on 16 vCPUs (AMD EPYC)."]}}